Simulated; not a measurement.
{"material": "S in Ag", "family": "solutes and stacking faults in silver and gold", "design": {"metal": "Ag", "solute": "S"}, "subject": "A solute's effect on the intrinsic stacking fault of an fcc metal", "method": "The DFT code: r²SCAN with PAW at 420 eV and Gaussian smearing of 0.2 eV, extrapolated to none. Periodic stacks of six close-packed layers of four atoms, with and without an intrinsic fault, have their atoms relaxed in a fixed cell, on a mesh of 15×15×5 k-points, or 17×17×6 in Cu. A solute's volume comes from the stress in a cube of 108 atoms, which the learned potential PET-OMat relaxes first. It has 6×6×6 k-points, or 3×3×3 where a solute off centre leaves too little symmetry, which moved three solutes' volumes by 0.3 to 0.8 Å³. Solutes from Ti to Co, Nb to Ru and Ta to Os are given a starting spin. If PET-OMat finds that a rattle lowers any stack with the solute, all four start from its rattled minima. Those stacks, and the ones with spin in Ag or Au, have 11×11×4 k-points, or 13×13×5 in Cu.", "check_against_measurements": {"summary": "Six pure metals' faults were compared with the medians of electron microscopy's values (among them Cockayne 1971, Stobbs 1971, Jenkins 1972, Carter 1977, Mills 1989 and Balk 2001), and the ratio between two of them was about 30% off. Five solutes' slopes were 1.6 mJ/m² off for each at.%, against 2.7 for predicting no change: Sn in Ag (Ruff 1967), and in Cu, where ours were all steeper, Al (Carter 1977 and others), Mn (Phil. Mag. A 56, 161, 1987), Zn (Howie 1961) and Ge (J. Phys. Soc. Japan 18 Suppl. II, 118, 1963), the last two being single alloys of 8 to 10 at.% that we set against other studies' pure Cu. A sixth, Mg in Al (Kritzinger 1967), whose measured change is within its own error, was missed by 36. Those slopes took the pure metal as the zero. After tests in thicker stacks the third layer replaced it, and the same five are then 0.95 mJ/m² off, which is no fresh test. Differences between solutes were tested only within Cu, while nothing checks a solute in Au or the added volume.", "properties": {"slope of the stacking-fault energy": {"bar": "missed, with an error of 1.6 mJ/m² on five solutes in Cu and Ag, which is just at the bar and beats the 2.7 of predicting no change, though counting an imprecise measurement in Al would make both about 15, and the slope's zero has since been changed", "least_change_taken_as_resolved": "2.4 mJ/m² per at.%"}}}, "limits": "All is at 0 K. The solute takes the place of a metal atom and lies at random, so it doesn't gather at the fault, and whether it would dissolve or precipitate isn't tested. Each solute has six images of itself two bond lengths away in its layer, with their spins parallel. The third layer is the slope's zero, which leaves out whatever the solute does from afar, as by swelling the lattice. For six solutes in Cu, five of them picked since their third layer lay far from the pure metal's value, stacks of twelve layers gave slopes within 1.0 mJ/m² of these with their own farthest layer as the zero, and within 2.6 with the pure metal as the zero. All four slopes that were checked in Cu were 0.4 to 1.2 mJ/m² too negative, so the sign of a slope smaller than that is unsure. A solute with spin starts from one state in each cell, and no lower one is sought. In the DFT code, another start lowered the unrelaxed stack with the solute beside the fault by 0.04 to 0.06 eV for Ti in Ag, by 0.02 for V in Au, and by under 0.01 for six other pairs. There 0.01 eV is 0.4 mJ/m² in the slope, so the sign of Ti's in Ag is unsure.", "values": [{"property": "volume that one dissolved atom adds", "value": 1.37, "unit": "Å³"}, {"property": "stacking-fault energy of the pure metal", "value": 18.212, "unit": "mJ/m²"}, {"property": "slope of the stacking-fault energy", "value": -2.523, "unit": "mJ/m² per at.%"}], "report": "Ag is fcc here, with a = 4.105 Å and a bulk modulus of 102 GPa.\nIn the grain, S (in place of one Ag, 12 neighbours at 2.92 Å and the next at 4.12) changes the volume by +1.37 Å³, or +8% of one Ag atom's. The learned potential PET-OMat relaxed that cell, and r²SCAN's forces on it were too small to ask for a further step.\nAt 0 K, the intrinsic stacking fault of pure Ag costs 18.2 mJ/m². With S as a quarter of the first, second or third layer from the fault, it costs 11.9, 24.6 or 34.0. In so thin a stack the solute's images can shift all three alike, so the third is taken as the zero. A random solution has the first two's differences from it on both sides of the fault, so each at.% changes the fault's energy by -2.52 mJ/m².", "cells": [{"cell": "clean grain", "dft_version": "0.2.0", "k_mesh": [6, 6, 6], "energy_eV": -821225.5032094361, "stress_GPa": [[0.0319, -0.0, 0.0], [-0.0, 0.0319, -0.0], [0.0, -0.0, 0.0319]], "total_site_moment_bohr_magnetons": 0.0, "start_made_by": "the ideal lattice", "start_angstrom": {"symbols": ["Ag", "Ag", "Ag", "Ag", "Ag", "Ag", "Ag", "Ag", "Ag", "Ag", "Ag", "Ag", "Ag", "Ag", "Ag", "Ag", "Ag", "Ag", "Ag", "Ag", "Ag", "Ag", "Ag", "Ag", "Ag", "Ag", "Ag", "Ag", "Ag", "Ag", "Ag", "Ag", "Ag", "Ag", "Ag", "Ag", "Ag", "Ag", "Ag", "Ag", "Ag", "Ag", "Ag", "Ag", "Ag", "Ag", "Ag", "Ag", "Ag", "Ag", "Ag", "Ag", "Ag", "Ag", "Ag", "Ag", "Ag", "Ag", "Ag", "Ag", "Ag", "Ag", "Ag", "Ag", "Ag", "Ag", "Ag", "Ag", "Ag", "Ag", "Ag", "Ag", "Ag", "Ag", "Ag", "Ag", "Ag", "Ag", "Ag", "Ag", "Ag", "Ag", "Ag", "Ag", "Ag", "Ag", "Ag", "Ag", "Ag", "Ag", "Ag", "Ag", "Ag", "Ag", "Ag", "Ag", "Ag", "Ag", "Ag", "Ag", "Ag", "Ag", "Ag", "Ag", "Ag", "Ag", "Ag", "Ag"], "cell": [[12.3144, 0.0, 0.0], [0.0, 12.3144, 0.0], [0.0, 0.0, 12.3144]], "positions": [[0.0, 0.0, 0.0], [0.0, 2.0524, 2.0524], [2.0524, 0.0, 2.0524], [2.0524, 2.0524, 0.0], [0.0, 0.0, 4.1048], [0.0, 2.0524, 6.1572], [2.0524, 0.0, 6.1572], [2.0524, 2.0524, 4.1048], [0.0, 0.0, 8.2096], [0.0, 2.0524, 10.262], [2.0524, 0.0, 10.262], [2.0524, 2.0524, 8.2096], [0.0, 4.1048, 0.0], [0.0, 6.1572, 2.0524], [2.0524, 4.1048, 2.0524], [2.0524, 6.1572, 0.0], [0.0, 4.1048, 4.1048], [0.0, 6.1572, 6.1572], [2.0524, 4.1048, 6.1572], [2.0524, 6.1572, 4.1048], [0.0, 4.1048, 8.2096], [0.0, 6.1572, 10.262], [2.0524, 4.1048, 10.262], [2.0524, 6.1572, 8.2096], [0.0, 8.2096, 0.0], [0.0, 10.262, 2.0524], [2.0524, 8.2096, 2.0524], [2.0524, 10.262, 0.0], [0.0, 8.2096, 4.1048], [0.0, 10.262, 6.1572], [2.0524, 8.2096, 6.1572], [2.0524, 10.262, 4.1048], [0.0, 8.2096, 8.2096], [0.0, 10.262, 10.262], [2.0524, 8.2096, 10.262], [2.0524, 10.262, 8.2096], [4.1048, 0.0, 0.0], [4.1048, 2.0524, 2.0524], [6.1572, 0.0, 2.0524], [6.1572, 2.0524, 0.0], [4.1048, 0.0, 4.1048], [4.1048, 2.0524, 6.1572], [6.1572, 0.0, 6.1572], [6.1572, 2.0524, 4.1048], [4.1048, 0.0, 8.2096], [4.1048, 2.0524, 10.262], [6.1572, 0.0, 10.262], [6.1572, 2.0524, 8.2096], [4.1048, 4.1048, 0.0], [4.1048, 6.1572, 2.0524], [6.1572, 4.1048, 2.0524], [6.1572, 6.1572, 0.0], [4.1048, 4.1048, 4.1048], [4.1048, 6.1572, 6.1572], [6.1572, 4.1048, 6.1572], [6.1572, 6.1572, 4.1048], [4.1048, 4.1048, 8.2096], [4.1048, 6.1572, 10.262], [6.1572, 4.1048, 10.262], [6.1572, 6.1572, 8.2096], [4.1048, 8.2096, 0.0], [4.1048, 10.262, 2.0524], [6.1572, 8.2096, 2.0524], [6.1572, 10.262, 0.0], [4.1048, 8.2096, 4.1048], [4.1048, 10.262, 6.1572], [6.1572, 8.2096, 6.1572], [6.1572, 10.262, 4.1048], [4.1048, 8.2096, 8.2096], [4.1048, 10.262, 10.262], [6.1572, 8.2096, 10.262], [6.1572, 10.262, 8.2096], [8.2096, 0.0, 0.0], [8.2096, 2.0524, 2.0524], [10.262, 0.0, 2.0524], [10.262, 2.0524, 0.0], [8.2096, 0.0, 4.1048], [8.2096, 2.0524, 6.1572], [10.262, 0.0, 6.1572], [10.262, 2.0524, 4.1048], [8.2096, 0.0, 8.2096], [8.2096, 2.0524, 10.262], [10.262, 0.0, 10.262], [10.262, 2.0524, 8.2096], [8.2096, 4.1048, 0.0], [8.2096, 6.1572, 2.0524], [10.262, 4.1048, 2.0524], [10.262, 6.1572, 0.0], [8.2096, 4.1048, 4.1048], [8.2096, 6.1572, 6.1572], [10.262, 4.1048, 6.1572], [10.262, 6.1572, 4.1048], [8.2096, 4.1048, 8.2096], [8.2096, 6.1572, 10.262], [10.262, 4.1048, 10.262], [10.262, 6.1572, 8.2096], [8.2096, 8.2096, 0.0], [8.2096, 10.262, 2.0524], [10.262, 8.2096, 2.0524], [10.262, 10.262, 0.0], [8.2096, 8.2096, 4.1048], [8.2096, 10.262, 6.1572], [10.262, 8.2096, 6.1572], [10.262, 10.262, 4.1048], [8.2096, 8.2096, 8.2096], [8.2096, 10.262, 10.262], [10.262, 8.2096, 10.262], [10.262, 10.262, 8.2096]]}, "relaxed_by_dft_angstrom": {"symbols": ["Ag", "Ag", "Ag", "Ag", "Ag", "Ag", "Ag", "Ag", "Ag", "Ag", "Ag", "Ag", "Ag", "Ag", "Ag", "Ag", "Ag", "Ag", "Ag", "Ag", "Ag", "Ag", "Ag", "Ag", "Ag", "Ag", "Ag", "Ag", "Ag", "Ag", "Ag", "Ag", "Ag", "Ag", "Ag", "Ag", "Ag", "Ag", "Ag", "Ag", "Ag", "Ag", "Ag", "Ag", "Ag", "Ag", "Ag", "Ag", "Ag", "Ag", "Ag", "Ag", "Ag", "Ag", "Ag", "Ag", "Ag", "Ag", "Ag", "Ag", "Ag", "Ag", "Ag", "Ag", "Ag", "Ag", "Ag", "Ag", "Ag", "Ag", "Ag", "Ag", "Ag", "Ag", "Ag", "Ag", "Ag", "Ag", "Ag", "Ag", "Ag", "Ag", "Ag", "Ag", "Ag", "Ag", "Ag", "Ag", "Ag", "Ag", "Ag", "Ag", "Ag", "Ag", "Ag", "Ag", "Ag", "Ag", "Ag", "Ag", "Ag", "Ag", "Ag", "Ag", "Ag", "Ag", "Ag", "Ag"], "cell": [[12.3144, 0.0, 0.0], [0.0, 12.3144, 0.0], [0.0, 0.0, 12.3144]], "positions": [[0.0, 0.0, 0.0], [0.0, 2.0524, 2.0524], [2.0524, 0.0, 2.0524], [2.0524, 2.0524, 0.0], [0.0, 0.0, 4.1048], [0.0, 2.0524, 6.1572], [2.0524, 0.0, 6.1572], [2.0524, 2.0524, 4.1048], [0.0, 0.0, 8.2096], [0.0, 2.0524, 10.262], [2.0524, 0.0, 10.262], [2.0524, 2.0524, 8.2096], [0.0, 4.1048, 0.0], [0.0, 6.1572, 2.0524], [2.0524, 4.1048, 2.0524], [2.0524, 6.1572, 0.0], [0.0, 4.1048, 4.1048], [0.0, 6.1572, 6.1572], [2.0524, 4.1048, 6.1572], [2.0524, 6.1572, 4.1048], [0.0, 4.1048, 8.2096], [0.0, 6.1572, 10.262], [2.0524, 4.1048, 10.262], [2.0524, 6.1572, 8.2096], [0.0, 8.2096, 0.0], [0.0, 10.262, 2.0524], [2.0524, 8.2096, 2.0524], [2.0524, 10.262, 0.0], [0.0, 8.2096, 4.1048], [0.0, 10.262, 6.1572], [2.0524, 8.2096, 6.1572], [2.0524, 10.262, 4.1048], [0.0, 8.2096, 8.2096], [0.0, 10.262, 10.262], [2.0524, 8.2096, 10.262], [2.0524, 10.262, 8.2096], [4.1048, 0.0, 0.0], [4.1048, 2.0524, 2.0524], [6.1572, 0.0, 2.0524], [6.1572, 2.0524, 0.0], [4.1048, 0.0, 4.1048], [4.1048, 2.0524, 6.1572], [6.1572, 0.0, 6.1572], [6.1572, 2.0524, 4.1048], [4.1048, 0.0, 8.2096], [4.1048, 2.0524, 10.262], [6.1572, 0.0, 10.262], [6.1572, 2.0524, 8.2096], [4.1048, 4.1048, 0.0], [4.1048, 6.1572, 2.0524], [6.1572, 4.1048, 2.0524], [6.1572, 6.1572, 0.0], [4.1048, 4.1048, 4.1048], [4.1048, 6.1572, 6.1572], [6.1572, 4.1048, 6.1572], [6.1572, 6.1572, 4.1048], [4.1048, 4.1048, 8.2096], [4.1048, 6.1572, 10.262], [6.1572, 4.1048, 10.262], [6.1572, 6.1572, 8.2096], [4.1048, 8.2096, 0.0], [4.1048, 10.262, 2.0524], [6.1572, 8.2096, 2.0524], [6.1572, 10.262, 0.0], [4.1048, 8.2096, 4.1048], [4.1048, 10.262, 6.1572], [6.1572, 8.2096, 6.1572], [6.1572, 10.262, 4.1048], [4.1048, 8.2096, 8.2096], [4.1048, 10.262, 10.262], [6.1572, 8.2096, 10.262], [6.1572, 10.262, 8.2096], [8.2096, 0.0, 0.0], [8.2096, 2.0524, 2.0524], [10.262, 0.0, 2.0524], [10.262, 2.0524, 0.0], [8.2096, 0.0, 4.1048], [8.2096, 2.0524, 6.1572], [10.262, 0.0, 6.1572], [10.262, 2.0524, 4.1048], [8.2096, 0.0, 8.2096], [8.2096, 2.0524, 10.262], [10.262, 0.0, 10.262], [10.262, 2.0524, 8.2096], [8.2096, 4.1048, 0.0], [8.2096, 6.1572, 2.0524], [10.262, 4.1048, 2.0524], [10.262, 6.1572, 0.0], [8.2096, 4.1048, 4.1048], [8.2096, 6.1572, 6.1572], [10.262, 4.1048, 6.1572], [10.262, 6.1572, 4.1048], [8.2096, 4.1048, 8.2096], [8.2096, 6.1572, 10.262], [10.262, 4.1048, 10.262], [10.262, 6.1572, 8.2096], [8.2096, 8.2096, 0.0], [8.2096, 10.262, 2.0524], [10.262, 8.2096, 2.0524], [10.262, 10.262, 0.0], [8.2096, 8.2096, 4.1048], [8.2096, 10.262, 6.1572], [10.262, 8.2096, 6.1572], [10.262, 10.262, 4.1048], [8.2096, 8.2096, 8.2096], [8.2096, 10.262, 10.262], [10.262, 8.2096, 10.262], [10.262, 10.262, 8.2096]]}}, {"cell": "grain with one S", "site": "in place of one Ag, 12 neighbours at 2.92 Å and the next at 4.12", "energy_from_the_grain_eV": 0.0, "k_mesh": [6, 6, 6], "energy_eV": -814527.1261834146, "stress_GPa": [[-0.0431, -0.0, -0.0], [-0.0, -0.0431, -0.0], [-0.0, -0.0, -0.0431]], "total_site_moment_bohr_magnetons": 0.0, "start_made_by": "relaxation in the learned potential PET-OMat", "start_angstrom": {"symbols": ["S", "Ag", "Ag", "Ag", "Ag", "Ag", "Ag", "Ag", "Ag", "Ag", "Ag", "Ag", "Ag", "Ag", "Ag", "Ag", "Ag", "Ag", "Ag", "Ag", "Ag", "Ag", "Ag", "Ag", "Ag", "Ag", "Ag", "Ag", "Ag", "Ag", "Ag", "Ag", "Ag", "Ag", "Ag", "Ag", "Ag", "Ag", "Ag", "Ag", "Ag", "Ag", "Ag", "Ag", "Ag", "Ag", "Ag", "Ag", "Ag", "Ag", "Ag", "Ag", "Ag", "Ag", "Ag", "Ag", "Ag", "Ag", "Ag", "Ag", "Ag", "Ag", "Ag", "Ag", "Ag", "Ag", "Ag", "Ag", "Ag", "Ag", "Ag", "Ag", "Ag", "Ag", "Ag", "Ag", "Ag", "Ag", "Ag", "Ag", "Ag", "Ag", "Ag", "Ag", "Ag", "Ag", "Ag", "Ag", "Ag", "Ag", "Ag", "Ag", "Ag", "Ag", "Ag", "Ag", "Ag", "Ag", "Ag", "Ag", "Ag", "Ag", "Ag", "Ag", "Ag", "Ag", "Ag", "Ag"], "cell": [[12.3144, 0.0, 0.0], [0.0, 12.3144, 0.0], [0.0, 0.0, 12.3144]], "positions": [[0.001141, 0.002503, 0.005775], [0.001141, 2.064906, 2.068178], [2.063544, 0.002503, 2.068178], [2.063544, 2.064906, 0.005775], [0.001141, 0.002503, 4.128537], [0.001141, 2.060529, 6.162975], [2.059167, 0.002503, 6.162975], [2.053443, 2.054804, 4.110479], [0.001141, 0.002503, 8.197413], [0.001141, 2.064906, 10.257772], [2.063544, 0.002503, 10.257772], [2.053443, 2.054804, 8.215471], [0.001141, 4.125265, 0.005775], [0.001141, 6.159703, 2.063801], [2.053443, 4.107207, 2.058076], [2.059167, 6.159703, 0.005775], [0.001141, 4.106697, 4.109969], [0.001141, 6.159703, 6.162975], [2.054315, 4.107441, 6.162975], [2.054315, 6.159703, 4.110713], [0.001141, 4.106697, 8.215981], [0.001141, 6.159703, 10.26215], [2.053443, 4.107207, 10.267874], [2.054315, 6.159703, 8.215237], [0.001141, 8.194141, 0.005775], [0.001141, 10.2545, 2.068178], [2.053443, 8.212199, 2.058076], [2.063544, 10.2545, 0.005775], [0.001141, 8.212709, 4.109969], [0.001141, 10.258878, 6.162975], [2.054315, 8.211965, 6.162975], [2.053443, 10.264602, 4.110479], [0.001141, 8.212709, 8.215981], [0.001141, 10.2545, 10.257772], [2.053443, 8.212199, 10.267874], [2.053443, 10.264602, 8.215471], [4.123904, 0.002503, 0.005775], [4.105845, 2.054804, 2.058076], [6.158341, 0.002503, 2.063801], [6.158341, 2.060529, 0.005775], [4.105336, 0.002503, 4.109969], [4.10608, 2.055676, 6.162975], [6.158341, 0.002503, 6.162975], [6.158341, 2.055676, 4.110713], [4.105336, 0.002503, 8.215981], [4.105845, 2.054804, 10.267874], [6.158341, 0.002503, 10.26215], [6.158341, 2.055676, 8.215237], [4.105336, 4.106697, 0.005775], [4.10608, 6.159703, 2.058948], [6.158341, 4.107441, 2.058948], [6.158341, 6.159703, 0.005775], [4.105847, 4.107209, 4.110481], [4.106129, 6.159703, 6.162975], [6.158341, 4.107491, 6.162975], [6.158341, 6.159703, 4.110763], [4.105847, 4.107209, 8.215469], [4.10608, 6.159703, 10.267002], [6.158341, 4.107441, 10.267002], [6.158341, 6.159703, 8.215188], [4.105336, 8.212709, 0.005775], [4.105845, 10.264602, 2.058076], [6.158341, 8.211965, 2.058948], [6.158341, 10.258878, 0.005775], [4.105847, 8.212197, 4.110481], [4.10608, 10.26373, 6.162975], [6.158341, 8.211916, 6.162975], [6.158341, 10.26373, 4.110713], [4.105847, 8.212197, 8.215469], [4.105845, 10.264602, 10.267874], [6.158341, 8.211965, 10.267002], [6.158341, 10.26373, 8.215237], [8.192779, 0.002503, 0.005775], [8.210838, 2.054804, 2.058076], [10.253139, 0.002503, 2.068178], [10.253139, 2.064906, 0.005775], [8.211347, 0.002503, 4.109969], [8.210603, 2.055676, 6.162975], [10.257516, 0.002503, 6.162975], [10.26324, 2.054804, 4.110479], [8.211347, 0.002503, 8.215981], [8.210838, 2.054804, 10.267874], [10.253139, 0.002503, 10.257772], [10.26324, 2.054804, 8.215471], [8.211347, 4.106697, 0.005775], [8.210603, 6.159703, 2.058948], [10.26324, 4.107207, 2.058076], [10.257516, 6.159703, 0.005775], [8.210836, 4.107209, 4.110481], [8.210554, 6.159703, 6.162975], [10.262368, 4.107441, 6.162975], [10.262368, 6.159703, 4.110713], [8.210836, 4.107209, 8.215469], [8.210603, 6.159703, 10.267002], [10.26324, 4.107207, 10.267874], [10.262368, 6.159703, 8.215237], [8.211347, 8.212709, 0.005775], [8.210838, 10.264602, 2.058076], [10.26324, 8.212199, 2.058076], [10.253139, 10.2545, 0.005775], [8.210836, 8.212197, 4.110481], [8.210603, 10.26373, 6.162975], [10.262368, 8.211965, 6.162975], [10.26324, 10.264602, 4.110479], [8.210836, 8.212197, 8.215469], [8.210838, 10.264602, 10.267874], [10.26324, 8.212199, 10.267874], [10.26324, 10.264602, 8.215471]]}, "relaxed_by_dft_angstrom": {"symbols": ["S", "Ag", "Ag", "Ag", "Ag", "Ag", "Ag", "Ag", "Ag", "Ag", "Ag", "Ag", "Ag", "Ag", "Ag", "Ag", "Ag", "Ag", "Ag", "Ag", "Ag", "Ag", "Ag", "Ag", "Ag", "Ag", "Ag", "Ag", "Ag", "Ag", "Ag", "Ag", "Ag", "Ag", "Ag", "Ag", "Ag", "Ag", "Ag", "Ag", "Ag", "Ag", "Ag", "Ag", "Ag", "Ag", "Ag", "Ag", "Ag", "Ag", "Ag", "Ag", "Ag", "Ag", "Ag", "Ag", "Ag", "Ag", "Ag", "Ag", "Ag", "Ag", "Ag", "Ag", "Ag", "Ag", "Ag", "Ag", "Ag", "Ag", "Ag", "Ag", "Ag", "Ag", "Ag", "Ag", "Ag", "Ag", "Ag", "Ag", "Ag", "Ag", "Ag", "Ag", "Ag", "Ag", "Ag", "Ag", "Ag", "Ag", "Ag", "Ag", "Ag", "Ag", "Ag", "Ag", "Ag", "Ag", "Ag", "Ag", "Ag", "Ag", "Ag", "Ag", "Ag", "Ag", "Ag", "Ag"], "cell": [[12.3144, 0.0, 0.0], [0.0, 12.3144, 0.0], [0.0, 0.0, 12.3144]], "positions": [[0.001141, 0.002503, 0.005775], [0.001141, 2.064906, 2.068178], [2.063544, 0.002503, 2.068178], [2.063544, 2.064906, 0.005775], [0.001141, 0.002503, 4.128537], [0.001141, 2.060529, 6.162975], [2.059167, 0.002503, 6.162975], [2.053443, 2.054804, 4.110479], [0.001141, 0.002503, 8.197413], [0.001141, 2.064906, 10.257772], [2.063544, 0.002503, 10.257772], [2.053443, 2.054804, 8.215471], [0.001141, 4.125265, 0.005775], [0.001141, 6.159703, 2.063801], [2.053443, 4.107207, 2.058076], [2.059167, 6.159703, 0.005775], [0.001141, 4.106697, 4.109969], [0.001141, 6.159703, 6.162975], [2.054315, 4.107441, 6.162975], [2.054315, 6.159703, 4.110713], [0.001141, 4.106697, 8.215981], [0.001141, 6.159703, 10.26215], [2.053443, 4.107207, 10.267874], [2.054315, 6.159703, 8.215237], [0.001141, 8.194141, 0.005775], [0.001141, 10.2545, 2.068178], [2.053443, 8.212199, 2.058076], [2.063544, 10.2545, 0.005775], [0.001141, 8.212709, 4.109969], [0.001141, 10.258878, 6.162975], [2.054315, 8.211965, 6.162975], [2.053443, 10.264602, 4.110479], [0.001141, 8.212709, 8.215981], [0.001141, 10.2545, 10.257772], [2.053443, 8.212199, 10.267874], [2.053443, 10.264602, 8.215471], [4.123904, 0.002503, 0.005775], [4.105845, 2.054804, 2.058076], [6.158341, 0.002503, 2.063801], [6.158341, 2.060529, 0.005775], [4.105335, 0.002503, 4.109969], [4.10608, 2.055676, 6.162975], [6.158341, 0.002503, 6.162975], [6.158341, 2.055676, 4.110713], [4.105335, 0.002503, 8.215981], [4.105845, 2.054804, 10.267874], [6.158341, 0.002503, 10.26215], [6.158341, 2.055676, 8.215237], [4.105335, 4.106697, 0.005775], [4.10608, 6.159703, 2.058948], [6.158341, 4.107441, 2.058948], [6.158341, 6.159703, 0.005775], [4.105847, 4.107209, 4.110481], [4.106129, 6.159703, 6.162975], [6.158341, 4.107491, 6.162975], [6.158341, 6.159703, 4.110763], [4.105847, 4.107209, 8.215469], [4.10608, 6.159703, 10.267002], [6.158341, 4.107441, 10.267002], [6.158341, 6.159703, 8.215188], [4.105335, 8.212709, 0.005775], [4.105845, 10.264602, 2.058076], [6.158341, 8.211965, 2.058948], [6.158341, 10.258878, 0.005775], [4.105847, 8.212197, 4.110481], [4.10608, 10.26373, 6.162975], [6.158341, 8.211916, 6.162975], [6.158341, 10.26373, 4.110713], [4.105847, 8.212197, 8.215469], [4.105845, 10.264602, 10.267874], [6.158341, 8.211965, 10.267002], [6.158341, 10.26373, 8.215237], [8.192779, 0.002503, 0.005775], [8.210838, 2.054804, 2.058076], [10.253138, 0.002503, 2.068178], [10.253138, 2.064906, 0.005775], [8.211347, 0.002503, 4.109969], [8.210603, 2.055676, 6.162975], [10.257516, 0.002503, 6.162975], [10.26324, 2.054804, 4.110479], [8.211347, 0.002503, 8.215981], [8.210838, 2.054804, 10.267874], [10.253138, 0.002503, 10.257772], [10.26324, 2.054804, 8.215471], [8.211347, 4.106697, 0.005775], [8.210603, 6.159703, 2.058948], [10.26324, 4.107207, 2.058076], [10.257516, 6.159703, 0.005775], [8.210836, 4.107209, 4.110481], [8.210554, 6.159703, 6.162975], [10.262368, 4.107441, 6.162975], [10.262368, 6.159703, 4.110713], [8.210836, 4.107209, 8.215469], [8.210603, 6.159703, 10.267002], [10.26324, 4.107207, 10.267874], [10.262368, 6.159703, 8.215237], [8.211347, 8.212709, 0.005775], [8.210838, 10.264602, 2.058076], [10.26324, 8.212199, 2.058076], [10.253138, 10.2545, 0.005775], [8.210836, 8.212197, 4.110481], [8.210603, 10.26373, 6.162975], [10.262368, 8.211965, 6.162975], [10.26324, 10.264602, 4.110479], [8.210836, 8.212197, 8.215469], [8.210838, 10.264602, 10.267874], [10.26324, 8.212199, 10.267874], [10.26324, 10.264602, 8.215471]]}}, {"cell": "close-packed stack, pure, with no fault", "dft_version": "0.2.0", "k_mesh": [15, 15, 5], "energy_eV": -182494.56517566176, "stress_GPa": [[0.1023, 0.0, 0.0], [0.0, 0.1023, 0.0], [0.0, 0.0, -0.0302]], "total_site_moment_bohr_magnetons": 0.0, "start_made_by": "the ideal lattice", "start_angstrom": {"symbols": ["Ag", "Ag", "Ag", "Ag", "Ag", "Ag", "Ag", "Ag", "Ag", "Ag", "Ag", "Ag", "Ag", "Ag", "Ag", "Ag", "Ag", "Ag", "Ag", "Ag", "Ag", "Ag", "Ag", "Ag"], "cell": [[5.805347, -0.0, 0.0], [2.902673, 5.027578, 0.0], [0.0, 0.0, 14.220137]], "positions": [[0.0, 0.0, 0.0], [1.451337, 2.513789, 0.0], [2.902673, -0.0, 0.0], [4.35401, 2.513789, 0.0], [1.451337, 0.83793, 2.370023], [2.902673, 3.351718, 2.370023], [4.35401, 0.83793, 2.370023], [5.805347, 3.351718, 2.370023], [2.902673, 1.675859, 4.740046], [4.35401, 4.189648, 4.740046], [5.805347, 1.675859, 4.740046], [7.256683, 4.189648, 4.740046], [4.35401, 2.513789, 7.110069], [2.902673, 0.0, 7.110069], [1.451337, 2.513789, 7.110069], [-0.0, 0.0, 7.110069], [5.805347, 3.351718, 9.480091], [4.35401, 0.83793, 9.480091], [2.902673, 3.351718, 9.480091], [1.451337, 0.83793, 9.480091], [7.256683, 4.189648, 11.850114], [5.805347, 1.675859, 11.850114], [4.35401, 4.189648, 11.850114], [2.902673, 1.675859, 11.850114]]}, "relaxed_by_dft_angstrom": {"symbols": ["Ag", "Ag", "Ag", "Ag", "Ag", "Ag", "Ag", "Ag", "Ag", "Ag", "Ag", "Ag", "Ag", "Ag", "Ag", "Ag", "Ag", "Ag", "Ag", "Ag", "Ag", "Ag", "Ag", "Ag"], "cell": [[5.805347, 0.0, 0.0], [2.902673, 5.027578, 0.0], [0.0, 0.0, 14.220137]], "positions": [[-0.0, -0.0, 0.0], [1.451336, 2.513789, 0.0], [2.902674, -0.0, 0.0], [4.35401, 2.513789, 0.0], [1.451337, 0.837929, 2.370023], [2.902673, 3.351718, 2.370023], [4.35401, 0.837929, 2.370023], [5.805347, 3.351718, 2.370023], [2.902673, 1.675859, 4.740046], [4.35401, 4.189648, 4.740046], [5.805347, 1.675859, 4.740046], [7.256683, 4.189648, 4.740046], [4.35401, 2.513789, 7.110069], [2.902674, -0.0, 7.110069], [1.451336, 2.513789, 7.110069], [-0.0, -0.0, 7.110069], [5.805347, 3.351718, 9.480091], [4.35401, 0.837929, 9.480091], [2.902673, 3.351718, 9.480091], [1.451337, 0.837929, 9.480091], [7.256683, 4.189648, 11.850114], [5.805347, 1.675859, 11.850114], [4.35401, 4.189648, 11.850114], [2.902673, 1.675859, 11.850114]]}}, {"cell": "close-packed stack, pure, with a fault", "dft_version": "0.2.0", "k_mesh": [15, 15, 5], "energy_eV": -182494.53199913597, "stress_GPa": [[0.1084, -0.0008, 0.0215], [-0.0008, 0.1075, -0.0124], [0.0215, -0.0124, -0.2204]], "total_site_moment_bohr_magnetons": 0.0, "start_made_by": "the ideal lattice", "start_angstrom": {"symbols": ["Ag", "Ag", "Ag", "Ag", "Ag", "Ag", "Ag", "Ag", "Ag", "Ag", "Ag", "Ag", "Ag", "Ag", "Ag", "Ag", "Ag", "Ag", "Ag", "Ag", "Ag", "Ag", "Ag", "Ag"], "cell": [[5.805347, -0.0, 0.0], [2.902673, 5.027578, 0.0], [-1.451337, 0.83793, 14.220137]], "positions": [[0.0, 0.0, 0.0], [1.451337, 2.513789, 0.0], [2.902673, -0.0, 0.0], [4.35401, 2.513789, 0.0], [1.451337, 0.83793, 2.370023], [2.902673, 3.351718, 2.370023], [4.35401, 0.83793, 2.370023], [5.805347, 3.351718, 2.370023], [2.902673, 1.675859, 4.740046], [4.35401, 4.189648, 4.740046], [5.805347, 1.675859, 4.740046], [7.256683, 4.189648, 4.740046], [4.35401, 2.513789, 7.110069], [5.805347, 5.027578, 7.110069], [1.451337, 2.513789, 7.110069], [2.902673, 5.027578, 7.110069], [5.805347, 3.351718, 9.480091], [4.35401, 0.83793, 9.480091], [2.902673, 3.351718, 9.480091], [1.451337, 0.83793, 9.480091], [1.451337, 4.189648, 11.850114], [0.0, 1.675859, 11.850114], [4.35401, 4.189648, 11.850114], [2.902673, 1.675859, 11.850114]]}, "relaxed_by_dft_angstrom": {"symbols": ["Ag", "Ag", "Ag", "Ag", "Ag", "Ag", "Ag", "Ag", "Ag", "Ag", "Ag", "Ag", "Ag", "Ag", "Ag", "Ag", "Ag", "Ag", "Ag", "Ag", "Ag", "Ag", "Ag", "Ag"], "cell": [[5.805347, 0.0, 0.0], [2.902673, 5.027578, 0.0], [-1.451337, 0.83793, 14.220137]], "positions": [[-0.00011, 6.3e-05, 0.003446], [1.451227, 2.513852, 0.003446], [2.902564, 6.3e-05, 0.003446], [4.3539, 2.513852, 0.003446], [1.451288, 0.837958, 2.375123], [2.902624, 3.351747, 2.375123], [4.353961, 0.837958, 2.375123], [5.805298, 3.351747, 2.375123], [2.902654, 1.67587, 4.741737], [4.353991, 4.189659, 4.741737], [5.805328, 1.67587, 4.741737], [7.256664, 4.189659, 4.741737], [4.354029, 2.513778, 7.108378], [5.805366, 5.027567, 7.108378], [1.451356, 2.513778, 7.108378], [2.902692, 5.027567, 7.108378], [5.805396, 3.35169, 9.474992], [4.354059, 0.837901, 9.474992], [2.902722, 3.35169, 9.474992], [1.451386, 0.837901, 9.474992], [1.451446, 4.189585, 11.846668], [0.00011, 1.675796, 11.846668], [4.35412, 4.189585, 11.846668], [2.902783, 1.675796, 11.846668]]}}, {"cell": "close-packed stack, one S, with no fault", "k_mesh": [15, 15, 5], "energy_eV": -175795.97936709833, "stress_GPa": [[-0.0277, 0.0, -0.0], [0.0, -0.0277, -0.0], [-0.0, -0.0, 0.1845]], "total_site_moment_bohr_magnetons": 0.0, "start_made_by": "the ideal lattice", "start_angstrom": {"symbols": ["S", "Ag", "Ag", "Ag", "Ag", "Ag", "Ag", "Ag", "Ag", "Ag", "Ag", "Ag", "Ag", "Ag", "Ag", "Ag", "Ag", "Ag", "Ag", "Ag", "Ag", "Ag", "Ag", "Ag"], "cell": [[5.811004, -0.0, 0.0], [2.905502, 5.032477, 0.0], [0.0, 0.0, 14.233994]], "positions": [[0.0, 0.0, 0.0], [1.452751, 2.516238, 0.0], [2.905502, -0.0, 0.0], [4.358253, 2.516238, 0.0], [1.452751, 0.838746, 2.372332], [2.905502, 3.354984, 2.372332], [4.358253, 0.838746, 2.372332], [5.811004, 3.354984, 2.372332], [2.905502, 1.677492, 4.744665], [4.358253, 4.193731, 4.744665], [5.811004, 1.677492, 4.744665], [7.263754, 4.193731, 4.744665], [4.358253, 2.516238, 7.116997], [2.905502, 0.0, 7.116997], [1.452751, 2.516238, 7.116997], [-0.0, 0.0, 7.116997], [5.811004, 3.354984, 9.489329], [4.358253, 0.838746, 9.489329], [2.905502, 3.354984, 9.489329], [1.452751, 0.838746, 9.489329], [7.263754, 4.193731, 11.861661], [5.811004, 1.677492, 11.861661], [4.358253, 4.193731, 11.861661], [2.905502, 1.677492, 11.861661]]}, "relaxed_by_dft_angstrom": {"symbols": ["S", "Ag", "Ag", "Ag", "Ag", "Ag", "Ag", "Ag", "Ag", "Ag", "Ag", "Ag", "Ag", "Ag", "Ag", "Ag", "Ag", "Ag", "Ag", "Ag", "Ag", "Ag", "Ag", "Ag"], "cell": [[5.811004, 0.0, 0.0], [2.905502, 5.032477, 0.0], [0.0, 0.0, 14.233994]], "positions": [[-0.0, -0.0, -0.0], [1.452751, 2.516238, -0.0], [2.905502, -0.0, -0.0], [4.358253, 2.516238, -0.0], [1.459863, 0.842852, 2.379979], [2.905502, 3.346772, 2.379979], [4.35114, 0.842852, 2.379979], [5.811004, 3.354984, 2.399982], [2.905502, 1.677492, 4.737618], [4.354661, 4.195805, 4.749101], [5.811004, 1.673344, 4.749101], [7.267347, 4.195805, 4.749101], [4.358253, 2.516238, 7.116997], [2.905502, -0.0, 7.116997], [1.452751, 2.516238, 7.116997], [-0.0, -0.0, 7.116997], [5.811004, 3.354984, 9.496375], [4.361845, 0.836672, 9.484893], [2.905502, 3.359132, 9.484893], [1.449159, 0.836672, 9.484893], [7.256642, 4.189624, 11.854015], [5.811004, 1.685705, 11.854015], [4.365365, 4.189624, 11.854015], [2.905502, 1.677492, 11.834012]]}}, {"cell": "close-packed stack, one S in layer 1 from a fault", "k_mesh": [15, 15, 5], "energy_eV": -175795.95760981154, "stress_GPa": [[0.0249, -0.0181, -0.1343], [-0.0181, 0.004, 0.0775], [-0.1343, 0.0775, 0.1785]], "total_site_moment_bohr_magnetons": 0.0, "start_made_by": "the ideal lattice", "start_angstrom": {"symbols": ["S", "Ag", "Ag", "Ag", "Ag", "Ag", "Ag", "Ag", "Ag", "Ag", "Ag", "Ag", "Ag", "Ag", "Ag", "Ag", "Ag", "Ag", "Ag", "Ag", "Ag", "Ag", "Ag", "Ag"], "cell": [[5.811004, -0.0, 0.0], [2.905502, 5.032477, 0.0], [-1.452751, 0.838746, 14.233994]], "positions": [[0.0, 0.0, 0.0], [1.452751, 2.516238, 0.0], [2.905502, -0.0, 0.0], [4.358253, 2.516238, 0.0], [1.452751, 0.838746, 2.372332], [2.905502, 3.354984, 2.372332], [4.358253, 0.838746, 2.372332], [5.811004, 3.354984, 2.372332], [2.905502, 1.677492, 4.744665], [4.358253, 4.193731, 4.744665], [5.811004, 1.677492, 4.744665], [7.263754, 4.193731, 4.744665], [4.358253, 2.516238, 7.116997], [5.811004, 5.032477, 7.116997], [1.452751, 2.516238, 7.116997], [2.905502, 5.032477, 7.116997], [5.811004, 3.354984, 9.489329], [4.358253, 0.838746, 9.489329], [2.905502, 3.354984, 9.489329], [1.452751, 0.838746, 9.489329], [1.452751, 4.193731, 11.861661], [0.0, 1.677492, 11.861661], [4.358253, 4.193731, 11.861661], [2.905502, 1.677492, 11.861661]]}, "relaxed_by_dft_angstrom": {"symbols": ["S", "Ag", "Ag", "Ag", "Ag", "Ag", "Ag", "Ag", "Ag", "Ag", "Ag", "Ag", "Ag", "Ag", "Ag", "Ag", "Ag", "Ag", "Ag", "Ag", "Ag", "Ag", "Ag", "Ag"], "cell": [[5.811004, 0.0, 0.0], [2.905502, 5.032477, 0.0], [-1.452751, 0.838746, 14.233994]], "positions": [[6e-06, -4e-06, -0.026655], [1.449031, 2.518386, 0.003259], [2.905314, -0.004273, 0.006728], [4.36186, 2.518537, 0.006728], [1.457652, 0.843151, 2.380413], [2.904138, 3.348538, 2.380413], [4.353017, 0.841769, 2.386414], [5.810887, 3.355052, 2.391994], [2.903847, 1.678447, 4.73766], [4.353816, 4.196292, 4.743852], [5.81148, 1.672989, 4.752257], [7.267893, 4.19557, 4.752257], [4.356863, 2.517593, 7.112901], [5.809136, 5.033003, 7.112901], [1.45396, 2.51554, 7.115051], [2.907909, 5.031087, 7.12874], [5.809933, 3.355602, 9.486832], [4.356975, 0.839484, 9.484749], [2.906177, 3.352897, 9.490566], [1.454896, 0.839205, 9.490566], [1.454046, 4.184401, 11.849094], [0.008726, 1.681035, 11.849094], [4.358522, 4.193575, 11.848057], [2.89797, 1.68184, 11.856062]]}}, {"cell": "close-packed stack, one S in layer 2 from a fault", "k_mesh": [15, 15, 5], "energy_eV": -175795.9345457974, "stress_GPa": [[0.0233, -0.0163, -0.1207], [-0.0163, 0.0045, 0.0697], [-0.1207, 0.0697, 0.0355]], "total_site_moment_bohr_magnetons": 0.0, "start_made_by": "the ideal lattice", "start_angstrom": {"symbols": ["Ag", "Ag", "Ag", "Ag", "S", "Ag", "Ag", "Ag", "Ag", "Ag", "Ag", "Ag", "Ag", "Ag", "Ag", "Ag", "Ag", "Ag", "Ag", "Ag", "Ag", "Ag", "Ag", "Ag"], "cell": [[5.811004, -0.0, 0.0], [2.905502, 5.032477, 0.0], [-1.452751, 0.838746, 14.233994]], "positions": [[0.0, 0.0, 0.0], [1.452751, 2.516238, 0.0], [2.905502, -0.0, 0.0], [4.358253, 2.516238, 0.0], [1.452751, 0.838746, 2.372332], [2.905502, 3.354984, 2.372332], [4.358253, 0.838746, 2.372332], [5.811004, 3.354984, 2.372332], [2.905502, 1.677492, 4.744665], [4.358253, 4.193731, 4.744665], [5.811004, 1.677492, 4.744665], [7.263754, 4.193731, 4.744665], [4.358253, 2.516238, 7.116997], [5.811004, 5.032477, 7.116997], [1.452751, 2.516238, 7.116997], [2.905502, 5.032477, 7.116997], [5.811004, 3.354984, 9.489329], [4.358253, 0.838746, 9.489329], [2.905502, 3.354984, 9.489329], [1.452751, 0.838746, 9.489329], [1.452751, 4.193731, 11.861661], [0.0, 1.677492, 11.861661], [4.358253, 4.193731, 11.861661], [2.905502, 1.677492, 11.861661]]}, "relaxed_by_dft_angstrom": {"symbols": ["Ag", "Ag", "Ag", "Ag", "S", "Ag", "Ag", "Ag", "Ag", "Ag", "Ag", "Ag", "Ag", "Ag", "Ag", "Ag", "Ag", "Ag", "Ag", "Ag", "Ag", "Ag", "Ag", "Ag"], "cell": [[5.811004, 0.0, 0.0], [2.905502, 5.032477, 0.0], [-1.452751, 0.838746, 14.233994]], "positions": [[-0.007827, -0.006503, -0.002378], [1.454469, 2.526268, -0.002378], [2.915499, -0.005772, -0.008514], [4.359956, 2.515255, -0.02347], [1.450915, 0.839806, 2.350875], [2.906452, 3.354436, 2.379307], [4.357945, 0.839273, 2.378763], [5.810394, 3.354987, 2.378763], [2.912032, 1.68238, 4.751276], [4.357285, 4.185631, 4.751276], [5.804551, 1.681218, 4.756293], [7.263428, 4.19392, 4.773599], [4.356953, 2.516989, 7.113833], [5.80533, 5.035753, 7.113868], [1.453057, 2.510491, 7.122672], [2.910632, 5.035085, 7.122672], [5.811097, 3.357148, 9.482454], [4.356425, 0.837583, 9.482454], [2.904829, 3.355373, 9.483435], [1.454513, 0.837728, 9.497836], [1.452498, 4.193877, 11.860671], [-0.001888, 1.678582, 11.86256], [4.358075, 4.191397, 11.857034], [2.907434, 1.678813, 11.857034]]}}, {"cell": "close-packed stack, one S in layer 3 from a fault", "k_mesh": [15, 15, 5], "energy_eV": -175795.91729916062, "stress_GPa": [[-0.0047, -0.0142, -0.1208], [-0.0142, -0.0211, 0.0697], [-0.1208, 0.0697, -0.0313]], "total_site_moment_bohr_magnetons": 0.0, "start_made_by": "the ideal lattice", "start_angstrom": {"symbols": ["Ag", "Ag", "Ag", "Ag", "Ag", "Ag", "Ag", "Ag", "S", "Ag", "Ag", "Ag", "Ag", "Ag", "Ag", "Ag", "Ag", "Ag", "Ag", "Ag", "Ag", "Ag", "Ag", "Ag"], "cell": [[5.811004, -0.0, 0.0], [2.905502, 5.032477, 0.0], [-1.452751, 0.838746, 14.233994]], "positions": [[0.0, 0.0, 0.0], [1.452751, 2.516238, 0.0], [2.905502, -0.0, 0.0], [4.358253, 2.516238, 0.0], [1.452751, 0.838746, 2.372332], [2.905502, 3.354984, 2.372332], [4.358253, 0.838746, 2.372332], [5.811004, 3.354984, 2.372332], [2.905502, 1.677492, 4.744665], [4.358253, 4.193731, 4.744665], [5.811004, 1.677492, 4.744665], [7.263754, 4.193731, 4.744665], [4.358253, 2.516238, 7.116997], [5.811004, 5.032477, 7.116997], [1.452751, 2.516238, 7.116997], [2.905502, 5.032477, 7.116997], [5.811004, 3.354984, 9.489329], [4.358253, 0.838746, 9.489329], [2.905502, 3.354984, 9.489329], [1.452751, 0.838746, 9.489329], [1.452751, 4.193731, 11.861661], [0.0, 1.677492, 11.861661], [4.358253, 4.193731, 11.861661], [2.905502, 1.677492, 11.861661]]}, "relaxed_by_dft_angstrom": {"symbols": ["Ag", "Ag", "Ag", "Ag", "Ag", "Ag", "Ag", "Ag", "S", "Ag", "Ag", "Ag", "Ag", "Ag", "Ag", "Ag", "Ag", "Ag", "Ag", "Ag", "Ag", "Ag", "Ag", "Ag"], "cell": [[5.811004, 0.0, 0.0], [2.905502, 5.032477, 0.0], [-1.452751, 0.838746, 14.233994]], "positions": [[0.002913, -0.001682, 0.005077], [1.458733, 2.512784, 0.000658], [2.904342, 0.004513, 0.000118], [4.353764, 2.514986, 0.000118], [1.445008, 0.833732, 2.371051], [2.905973, 3.364197, 2.371051], [4.366026, 0.834258, 2.367738], [5.811999, 3.35441, 2.350845], [2.904174, 1.678259, 4.742539], [4.358533, 4.193569, 4.745912], [5.811422, 1.677538, 4.747077], [7.263924, 4.193346, 4.747077], [4.365138, 2.521953, 7.120483], [5.809497, 5.023657, 7.120483], [1.445073, 2.520671, 7.127945], [2.905371, 5.032553, 7.142376], [5.808556, 3.356398, 9.482173], [4.352702, 0.841951, 9.478841], [2.906914, 3.349723, 9.491926], [1.458013, 0.840154, 9.491926], [1.452739, 4.198296, 11.850745], [-0.00396, 1.675219, 11.850745], [4.357805, 4.193989, 11.86549], [2.909397, 1.675243, 11.867542]]}}], "run_times": ["r²SCAN equation of state in the DFT code (1 atoms): 14 s on 16 vCPUs (Intel Xeon).", "vibrations with the learned potential PET-OMat (108 atoms): 63 s on 16 vCPUs (Intel Xeon).", "search for sites, and vibrations, with the learned potential PET-OMat (108 atoms): 164 s on 16 vCPUs (AMD EPYC).", "r²SCAN relaxation, 4 runs (24 to 108 atoms): 33 to 124 s each on 16 vCPUs (AMD EPYC).", "r²SCAN relaxation, 4 runs (24 atoms): 87 to 422 s each on 60 vCPUs (AMD EPYC).", "search for states of lower symmetry with the learned potential PET-OMat (24 atoms): 28 s on 16 vCPUs (AMD EPYC)."]}